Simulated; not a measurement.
{"formula": "LiSnRuO4", "space_group": "Imma", "property": "electric field gradients and quadrupole couplings", "method": {"name": "r²SCAN", "program": "dft", "known_error": "In our tests on 74 crystals, none a known magnet or with a U, 83 quadrupole couplings lay typically 10% from the measured ones, but small ones can be far off, and in four salts with nearly degenerate d orbitals Fe's Mössbauer splittings were mostly 1.6 to 3 times too large."}, "notes": ["The gradients are for atoms at rest. Vzz is the tensor's principal value of largest size. A coupling is the size of eQVzz/h, for the isotope's tabulated quadrupole moment Q (Stone, IAEA, INDC(NDS)-0833, 2021). A site's number counts its element's sites in the structure's order.", "Spin–orbit coupling is left out, which can move the gradients at and beside Sn. In our tests it moved some heavy elements' by next to nothing, and Bi's in Bi₂Se₃ by over half.", "The gradients are those of the magnetic state, whose order, uneven filling of the orbitals or slight distortion can give a site a gradient or an asymmetry that the structure's symmetry forbids. Where it makes a site's atoms differ, the largest is given. An NQR line leaves out the hyperfine field of that order, which would split it.", "The remaining notes are on the crystal's structure and ground state.", "Without a U, r²SCAN can turn an insulating oxide or halide with moments into a metal.", "r²SCAN can give a metal moments that are too large, or that the real one lacks, and can choose the wrong order."], "caution": "Some of these results are doubtful; see the notes after them.", "structure": {"cell": {"a": 5.581, "b": 6.332, "c": 9.016}, "sites": [["Li", "4e", 0, 0.25, 0.6315], ["Sn", "4a", 0, 0, 0], ["Ru", "4c", 0.25, 0.25, 0.25], ["O", "8h", 0, 0.0103, 0.2289], ["O", "8i", 0.2426, 0.25, 0.018]], "relaxed_in": "r²SCAN", "starting_structure": "a calculated one from the Alexandria database"}, "values": {"sites": {"Li": {"Vzz_1e21_V_per_m2": -0.12, "asymmetry": 0.29, "Vzz_axis": "along c", "isotope": "7Li", "quadrupole_coupling_size_MHz": 0.118, "highest_NQR_line_MHz": 0.06}, "Sn": {"Vzz_1e21_V_per_m2": -8.3, "asymmetry": 0.8}, "Ru": {"Vzz_1e21_V_per_m2": -13.5, "asymmetry": 0.97, "isotope": "101Ru", "quadrupole_coupling_size_MHz": 150, "highest_NQR_line_MHz": 40.0}, "O1": {"Vzz_1e21_V_per_m2": -3.34, "asymmetry": 0.55, "isotope": "17O", "quadrupole_coupling_size_MHz": 2.07, "highest_NQR_line_MHz": 0.589}, "O2": {"Vzz_1e21_V_per_m2": -4.43, "asymmetry": 0.1, "isotope": "17O", "quadrupole_coupling_size_MHz": 2.74, "highest_NQR_line_MHz": 0.82}}}, "ground_state": {"method": "r²SCAN", "program": "dft", "energy_above_hull_meV_per_atom": 71, "magnetic_order": "ferromagnetic", "kind_of_order_is_decided_in_this_method": false}, "notes_on_the_results": {"notes": ["At Sn, Ru, O1 and O2, a coarser mesh of k-points may change the gradient by up to a quarter, or by 0.04 × 10²¹ V/m² where it is small.", "Where the asymmetry is near 1, Vzz's sign and axis say little.", "The remaining notes are on the crystal's structure and ground state.", "The magnetic order is undecided, since the lowest states are too close to rank with confidence."]}, "run_times": {"this_property": ["r²SCAN single point with electric field gradients, 2 runs (14 atoms, spin-polarised): 35 s (576 k-points) and 64 s (1,152 k-points) on 16 vCPUs (Intel Xeon)."]}}